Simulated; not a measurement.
{"formula": "MgCr2Sb2(PO4)4", "space_group": "P-1", "property": "band gap", "method": {"name": "HSE06, without phonons or spin–orbit coupling, but for the values that name the coupling", "program": "dft", "known_error": "In our tests on 44 magnetic insulators of 3d metals, HSE06 missed the measured gap, mostly an edge of absorption, by 0.7 eV on average, and was usually too wide."}, "notes": ["The least direct gap is taken within one spin.", "HSE06's band edges were sought on its k-mesh, at points where the ground state's bands lie at or near their edges, and where its own levels pointed to a narrower gap. So a place that symmetry doesn't fix is usually taken from those bands, and is only rough.", "Excitations within a partly filled d shell can absorb light far below this gap.", "That is with the moments along c, and is only an estimate, since a magnet's band edges may be other states in the two methods.", "Coordinates of k are in the reciprocal axes of the conventional cell.", "The remaining notes are on the crystal's structure and ground state.", "r²SCAN+U can choose the wrong magnetic order, or give one to a crystal that really has none."], "caution": "The crystal's structure or ground state is in some doubt; see the notes after the results.", "values": {"band_gap_eV": 3.49, "gap_type": "indirect", "valence_top_at": "near k = (0.37, 0.37, −0.06)", "conduction_bottom_at": "zone-boundary point k = (0.5, 0, 0)", "least_direct_gap_eV": 3.56, "least_direct_gap_at": "zone-boundary point k = (0.5, 0, 0)", "band_gap_with_spin_orbit_eV": 3.47, "sizes_of_the_largest_moments_within_atomic_spheres_μB": {"Cr": 3.1}}, "structure": {"cell": {"a": 4.815, "b": 6.451, "c": 11.058, "alpha": 83.92, "beta": 88.45, "gamma": 89.41}, "sites": [["Mg", "1a", 0, 0, 0], ["Cr", "2i", 0.1021, 0.7893, 0.3097], ["Sb", "2i", 0.4928, 0.6674, 0.7808], ["P", "2i", 0.0449, 0.2599, 0.3946], ["P", "2i", 0.4056, 0.1862, 0.8683], ["O", "2i", 0.0876, 0.2291, 0.5284], ["O", "2i", 0.1882, 0.463, 0.3314], ["O", "2i", 0.204, 0.0981, 0.3222], ["O", "2i", 0.2681, 0.738, 0.6319], ["O", "2i", 0.2663, -0.0208, 0.843], ["O", "2i", 0.2802, 0.2349, -0.0101], ["O", "2i", 0.322, 0.3544, 0.7639], ["O", "2i", 0.2727, 0.8257, 0.1344]], "relaxed_in": "r²SCAN+U (U = 1 eV on Cr)", "starting_structure": "a calculated one from the Materials Project"}, "ground_state": {"method": "r²SCAN+U", "program": "dft", "energy_above_hull_meV_per_atom": 123, "band_gap_eV": 2.29, "band_gap_with_spin_orbit_eV": 2.27, "magnetic_order": "ferromagnetic", "kind_of_order_is_decided_in_this_method": false}, "notes_on_the_results": {"notes": ["Both edges belong to the majority spin.", "The gap with spin–orbit coupling is HSE06's, less the 0.02 eV that the coupling takes from the gap in r²SCAN+U on this structure.", "The remaining notes are on the crystal's structure and ground state.", "The magnetic order is undecided, since the lowest states are too close to rank with confidence."]}, "run_times": {"this_property": ["HSE06 single point with band energies (25 atoms, 24 k-points, bands at 10 k-points, spin-polarised): 81 s on 16 vCPUs (Intel Xeon)."]}}